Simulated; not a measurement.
{"formula": "Ag3Sb", "space_group": "Pmm2", "property": "surface energy and work function", "of": {"face": "(0 1 0)", "terminations": ["2 Ag, with AgSb at 2.34 Å beneath it as cut", "AgSb, with 2 Ag at 2.34 Å beneath it as cut"]}, "method": {"name": "r²SCAN on a slab", "program": "dft", "known_error": "In our r²SCAN tests, work functions were 0.2 eV too low on average and up to 0.7 (37 faces of 16 crystals), and five elements' mean surface energies within 21% of measurement; compounds' are untested."}, "notes": ["The surface stress is rough: in our test on one face of a metal, it went from 0.8 to 1.9 N/m with the mesh and the thickness.", "The cut breaks 17.8 Ag–Ag (2.89 to 2.95 Å) and 17.8 Ag–Sb (2.95 to 3.00 Å) bonds per nm², for the two new faces together.", "The slab's two sides differ, so its energy and stress are their means, and any pair of numbers is in the order of the terminations.", "The slab is bare and stoichiometric. A learned potential (PET-OMat) chose its cut and starting positions, from which r²SCAN relaxed it, with its middle held. A reconstruction may have been missed, and no other thickness was tried.", "The values leave out spin–orbit coupling.", "The remaining notes are on the crystal's structure and ground state.", "A real form can lie above another if it is made at high pressure or temperature. DFT can also misrank two forms, as r²SCAN puts rutile above anatase, and hcp Co above bcc."], "structure": {"cell": {"a": 3.261, "b": 4.681, "c": 5.165}, "sites": [["Ag", "1a", 0, 0, 0], ["Ag", "1b", 0, 0.5, 0.329], ["Ag", "1c", 0.5, 0, 0.4712], ["Sb", "1d", 0.5, 0.5, 0.82]], "relaxed_in": "r²SCAN", "starting_structure": "a calculated one from the Materials Project", "slab": {"atoms": 12, "thickness_A": 14.0, "surface_cell": {"a": 3.26, "b": 5.17, "gamma": 90.0}}}, "values": {"mean_surface_energy_J_per_m2": 0.7, "work_function_eV": [4.46, 4.36], "mean_tensile_surface_stress_averaged_over_directions_N_per_m": 2.2, "outer_atoms_move_out_from_slab_middle_A": [{"Ag": 0.03}, {"Ag": -0.08, "Sb": 0.05}]}, "ground_state": {"method": "r²SCAN", "program": "dft", "energy_above_hull_meV_per_atom": 115, "magnetic_order": "none"}, "notes_on_the_results": {"notes": ["Another cut of this face gives 0.62 J/m².", "The remaining notes are on the crystal's structure and ground state.", "Another structure of this formula, a measured one (COD 1510041) in space group Pmmn, lies 70 meV per atom below the crystal."]}, "run_times": {"this_property": ["The learned potential PET-OMat, first guess at the structure, which DFT may not use (4 atoms): 6 s on 4 vCPUs (AMD EPYC).", "The learned potential PET-OMat, screening and relaxations of candidate slabs, 3 runs (at most 112 atoms): from 20 s (1 face) to 2.2 min (12 faces) on 16 vCPUs (AMD EPYC), summing to 2.9 min.", "r²SCAN relaxation in a fixed cell, 5 runs (cell with vacuum): from 19 s (12 atoms, 96 k-points, 4 steps) to 1.9 min (24 atoms, 48 k-points, 10 steps) on 16 vCPUs (Intel Xeon), summing to 4.8 min.", "r²SCAN single point, 7 runs: from 19 s (12 atoms, 204 k-points, cell with vacuum) to 1.8 min (24 atoms, 99 k-points, cell with vacuum) on 16 vCPUs (Intel Xeon), summing to 5.0 min.", "r²SCAN single point, 3 runs (4 atoms): from 30 s (2,618 k-points) to 48 s (2,592 k-points) on 4 vCPUs (Intel Xeon), summing to 1.8 min.", "Together these used 3.5 vCPU-hours.", "These runs were for 5 cuts of its faces together."]}}